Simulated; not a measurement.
{"series": "insertion in a surface bond, as the strain changes (reaction: SiH₂(g) + H* → SiH₃*; crystal: Si; face: (001)-2×1; cover of the other sites: H; at a surface Si atom)", "what_changes": "the strain", "about": "These values are gathered from the members' own records, and the series may have further members that aren't given here. A pair of members is compared in the methods that have both. The methods disagree on it if two put it in opposite orders, each by more than any stated margin, and it's otherwise too close to tell if one is within that margin. Signs are counted likewise. A percentage is null where the mean size is within the margin. Agreement between methods doesn't show that they're right.", "quantities": [{"quantity": "the largest rise on the whole way from the reactants to the products, any desorption included, in eV", "methods_and_checks": ["Plane-wave PAW DFT on slabs in the DFT code, with no zero-point terms. A learned potential proposed the structures, r²SCAN+rVV10 converged them, and any other method is a single point on those. This sort of step hasn't been checked against measurements. Where 17 of our saddles' energies from the gas were set against experiments, mostly for small molecules on silicon and metals, r²SCAN+rVV10 was off by 0.38 eV on average (70% of their mean size), and too low in 16. On the same structures the error was 0.30 eV (55%) in rev-vdW-DF2, 0.28 eV (51%) in RPBE. RPBE has no dispersion term, so can put a state that dispersion binds, as it does a large adsorbed molecule, far too high. The methods' agreement is therefore also counted without it. A value “on a cluster” is a hybrid's on the slab, corrected to the named method on a cluster that is cut from it, and so isn't independent of that hybrid's."], "members": [{"member": "strained by −3.0% in its plane", "note": "A path with no barrier was found. The rise from the adsorbed complex is unknown."}, {"member": "strained by −1.5% in its plane", "note": "No saddle was found. Its own record lists a doubt.", "r²SCAN+rVV10": 0.0}, {"member": "none", "note": "No saddle was found. Its own record lists a doubt.", "r²SCAN+rVV10": 0.0}, {"member": "strained by +1.5% in its plane", "note": "No saddle was found. Its own record lists a doubt.", "r²SCAN+rVV10": 0.0}, {"member": "strained by +3.0% in its plane", "note": "No saddle was found. Its own record lists a doubt.", "r²SCAN+rVV10": 0.0}]}, {"quantity": "the reaction energy, in eV", "methods_and_checks": ["Plane-wave PAW DFT on slabs in the DFT code, with no zero-point terms. A learned potential proposed the structures, r²SCAN+rVV10 converged them, and any other method is a single point on those. This sort of step hasn't been checked against measurements. Where 17 of our saddles' energies from the gas were set against experiments, mostly for small molecules on silicon and metals, r²SCAN+rVV10 was off by 0.38 eV on average (70% of their mean size), and too low in 16. On the same structures the error was 0.30 eV (55%) in rev-vdW-DF2, 0.28 eV (51%) in RPBE. RPBE has no dispersion term, so can put a state that dispersion binds, as it does a large adsorbed molecule, far too high. The methods' agreement is therefore also counted without it. A value “on a cluster” is a hybrid's on the slab, corrected to the named method on a cluster that is cut from it, and so isn't independent of that hybrid's."], "members": [{"member": "strained by −3.0% in its plane", "note": "Its own record lists a doubt.", "r²SCAN+rVV10": -2.98, "CCSD(T) on a cluster": -2.74, "HSE06-D3(BJ)": -3.04, "rev-vdW-DF2": -2.75, "RPBE": -2.46, "ωB97M-V": -2.68}, {"member": "strained by −1.5% in its plane", "note": "Its own record lists a doubt.", "r²SCAN+rVV10": -2.98, "CCSD(T) on a cluster": -2.74, "HSE06-D3(BJ)": -3.04, "rev-vdW-DF2": -2.75, "RPBE": -2.46, "ωB97M-V": -2.68}, {"member": "none", "note": "Its own record lists a doubt.", "r²SCAN+rVV10": -2.98, "CCSD(T) on a cluster": -2.74, "HSE06-D3(BJ)": -3.04, "rev-vdW-DF2": -2.75, "RPBE": -2.47, "ωB97M-V": -2.68}, {"member": "strained by +1.5% in its plane", "note": "Its own record lists a doubt.", "r²SCAN+rVV10": -2.98, "CCSD(T) on a cluster": -2.74, "HSE06-D3(BJ)": -3.04, "rev-vdW-DF2": -2.75, "RPBE": -2.48, "ωB97M-V": -2.68}, {"member": "strained by +3.0% in its plane", "note": "Its own record lists a doubt.", "r²SCAN+rVV10": -2.98, "CCSD(T) on a cluster": -2.74, "HSE06-D3(BJ)": -3.03, "rev-vdW-DF2": -2.75, "RPBE": -2.48, "ωB97M-V": -2.68}], "agreement": {"margin": 0.03, "all methods but CCSD(T) on a cluster and RPBE": {"on_each_member's_sign": {"agree": 5, "disagree": 0}, "on_each_pair's_order": {"agree": 0, "disagree": 0, "too_close_to_tell": 10}}, "all methods": {"on_each_member's_sign": {"agree": 5, "disagree": 0}, "on_each_pair's_order": {"agree": 0, "disagree": 0, "too_close_to_tell": 10}}, "HSE06-D3(BJ) against r²SCAN+rVV10": {"on_each_member's_sign": {"agree": 5, "disagree": 0}, "on_each_pair's_order": {"agree": 0, "disagree": 0, "too_close_to_tell": 10}, "mean_difference": -0.058, "mean_absolute_difference_as_percent_of_the_mean_size": 1.9, "mean_absolute_difference_in_changes_between_members_as_percent_of_their_mean_size": null}, "rev-vdW-DF2 against r²SCAN+rVV10": {"on_each_member's_sign": {"agree": 5, "disagree": 0}, "on_each_pair's_order": {"agree": 0, "disagree": 0, "too_close_to_tell": 10}, "mean_difference": 0.23, "mean_absolute_difference_as_percent_of_the_mean_size": 7.7, "mean_absolute_difference_in_changes_between_members_as_percent_of_their_mean_size": null}, "ωB97M-V against r²SCAN+rVV10": {"on_each_member's_sign": {"agree": 5, "disagree": 0}, "on_each_pair's_order": {"agree": 0, "disagree": 0, "too_close_to_tell": 10}, "mean_difference": 0.3, "mean_absolute_difference_as_percent_of_the_mean_size": 10.1, "mean_absolute_difference_in_changes_between_members_as_percent_of_their_mean_size": null}, "CCSD(T) on a cluster against r²SCAN+rVV10": {"on_each_member's_sign": {"agree": 5, "disagree": 0}, "on_each_pair's_order": {"agree": 0, "disagree": 0, "too_close_to_tell": 10}, "mean_difference": 0.24, "mean_absolute_difference_as_percent_of_the_mean_size": 8.1, "mean_absolute_difference_in_changes_between_members_as_percent_of_their_mean_size": null}, "RPBE against r²SCAN+rVV10": {"on_each_member's_sign": {"agree": 5, "disagree": 0}, "on_each_pair's_order": {"agree": 0, "disagree": 0, "too_close_to_tell": 10}, "mean_difference": 0.51, "mean_absolute_difference_as_percent_of_the_mean_size": 17.1, "mean_absolute_difference_in_changes_between_members_as_percent_of_their_mean_size": null}}}]}